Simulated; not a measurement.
{"formula": "Cd4As2I3", "space_group": "Pa-3", "property": "the gap and the moments in a hybrid functional", "method": {"name": "a hybrid functional, starting from the crystal as relaxed in r²SCAN+rVV10", "program": "dft", "settings": {"hybrid": "B3LYP"}, "run_in": "B3LYP", "as_run": ["The DFT code calculated the crystal as relaxed in r²SCAN+rVV10, with no atom moved, in B3LYP, which has 20% exact exchange at every range, with parameters fitted to molecules."], "in_general": "Bands and any moments are made self-consistent in the hybrid from the ground state's magnetic order, with atoms held and without spin–orbit coupling. The less a crystal screens, the more exact exchange it needs. In our tests against 125 nonmagnetic solids' measured gaps, HSE06 was mostly nearer where PBE0 gave under 5 eV, which averaged 0.5 too wide. PBE0 was nearer above. Beyond 6.5 eV both fell short. The DFT code gives the levels and the moments, and our own scripts find the band edges among them.", "caveats": ["Spin–orbit coupling, which is left out, may narrow this gap. In our tests on 207 iodides, pooled over methods from PBE and r²SCAN to hybrids and G₀W₀, it took 0.2 eV off the gap in the median, and up to 0.5."]}, "notes": ["The DFT code calculated the crystal as relaxed in r²SCAN+rVV10, with no atom moved, in B3LYP, which has 20% exact exchange at every range, with parameters fitted to molecules."], "values": {"band_gap_by_B3LYP_in_eV": 2.48}, "structure": {"cell": {"a": 13.018}, "sites": [["Cd", "8c", 0.2174, 0.2174, 0.2174], ["Cd", "24d", 0.0003, 0.244, 0.5332], ["As", "8c", 0.1029, 0.1029, 0.1029], ["As", "8c", 0.4465, 0.4465, 0.4465], ["I", "24d", 0.0619, 0.7427, 0.6879]], "relaxed_in": "r²SCAN+rVV10", "starting_structure": "a measured one from the Crystallography Open Database"}, "notes_on_the_results": {"notes": ["Band gap (B3LYP): 2.48 eV, indirect, from a point near k = (0.33, 0, 0) to Γ. At their nearest, the two edges' k-points lie 0.16 Å⁻¹ apart. The least direct gap is 2.50 eV, at Γ. Spin–orbit coupling, which is left out, may narrow this gap. In our tests on 207 iodides, pooled over methods from PBE and r²SCAN to hybrids and G₀W₀, it took 0.2 eV off the gap in the median, and up to 0.5. r²SCAN+rVV10's own gap is 1.82 eV, and its least direct gap is 1.85 eV. Here k is in the reciprocal axes of the conventional cell."]}, "run_times": {"this_calculation": ["B3LYP single point with band energies (72 atoms, 4 k-points, bands at 1 k-point): 2.3 min on 32 vCPUs (AMD EPYC)."]}}